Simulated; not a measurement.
{"material": "A free film of cubic P-43m (the rhombohedral R3m phase before any strain) HfO2 with (111) faces, 5 layers of cations thick, at +1.5% biaxial strain, bare", "series": ["A free film of cubic P-43m (the rhombohedral R3m phase before any strain) HfO2 with (111) faces, 5 layers of cations thick, bare. What changes is the strain.", "A free film of HfO2 with faces that come from the fluorite cube's {111}, 5 layers of cations thick, at +1.5% biaxial strain, bare. What changes is the phase and its face.", "A free film of a compound in the phase cubic P-43m (the rhombohedral R3m phase before any strain) with (111) faces, 5 layers of cations thick, at +1.5% biaxial strain, bare. What changes is the compound."], "method": "Plane-wave PAW DFT in VASP 6.6.1, with static nuclei and a 600 eV cutoff, on a neutral periodic film of Hf20O40 with 14 Å of vacuum and a dipole correction. It was cut from the crystal's r²SCAN+rVV10 structure (indexed on a cell of 5.063, 5.063 and 5.063 Å at 90.0°, 90.0° and 90.0°), with a face of 7.268 × 7.268 Å at 60.0°. Energies are on a 1×2 k-mesh that is shifted off Γ. Levels are on a 2×2 one with Γ, which can miss a band's edge, and so are HSE06's energies, as differences from r²SCAN+rVV10's. One-shot HSE06 is HSE06's energy and levels on r²SCAN+rVV10's orbitals, without self-consistency. There is no vibrational energy, substrate or electrode. The learned potential PET-MAD, with an electrostatic term of ours, relaxed 519 arrangements of a face on 1 cut between the layers of cations, with the inside held, and then 35 whole films. It also relaxed 4 starts made from the forms that like films take at another thickness or strain, in a smaller cell or in a like compound. With steps from PET-MAD, r²SCAN+rVV10 relaxed 3 structures, and this is the lowest that keeps the phase. The others ended -0.50 and -1.14 eV from it. No larger cell was searched, and no other phase unless this film or a like one fell into it. It was held to the symmetry that it was cut with. The other functionals' values are single points on that structure and on its crystal's. By our own marks, a film keeps its phase if at most a twentieth of its middle layers' bonds break, as few are new, and as vectors they lie within 0.11 Å of the crystal's on average. A bond that moves by over 1.2 Å counts as broken.", "known_errors": ["r²SCAN+rVV10's bare surface energies, as means over Wulff shapes, against 17 measured on oxides, nearly all by calorimetry on powders: 28% off on average (our mark is 25%), and 7 are too large in size; the changes between them are 79% off (mark 50%), and 37 of 49 go the right way. This missed our marks. The measurements disagree too: monoclinic ZrO2 has 3.45 J/m² by its heat of solution (Radha et al., 2009), and 1.93 by that of adsorbing water (Drazin and Castro, 2015).", "r²SCAN+rVV10's shifts of the outer atoms, against 18 from diffraction on TiO2, Al2O3, MgO and ZnO: 64% off on average (our mark is 40%), and 12 are too large in size; 16 of 18 have the right sign. This missed our marks.", "The crystals' ionisation energies in HSE06, one-shot or self-consistent, against 9 from photoemission on oxides and GaN: 7% off on average (our mark is 10%), and 3 are too large in size; the changes between them are 71% off (mark 50%), and 24 of 27 go the right way. This missed our marks.", "A search with twice the effort, from another seed, found a lower form, by over 0.02 J/m², in 0 of 40 bare films that keep their phase. The largest gain was 0.00 J/m², or 0% of their mean surface energy.", "The records give the forms so found, but a film with no such start may have missed as much.", "In PBEsol, Quantum ESPRESSO's energies for each area differ from VASP's by 1.1% on average, in 82 of our bare films.", "On average over the 348 of our bare HfO2 films that had both, one-shot HSE06 differs from self-consistent HSE06 by 0.3% in the energy for each area, +0.05 eV (+0.6%) in the ionisation energy and +0.13 eV (+2.5%) in the gap.", "Another code, our DFT code, with its own PAW files, puts the polar, antipolar and tetragonal crystals' r²SCAN+rVV10 energies over the monoclinic's within 2.1 meV per cation of VASP's, and within 3.5%."], "thickness_at_the_crystal's_density_nm": 1.44, "r²SCAN+rVV10_phase": "Of the 64 bonds that its middle has as cut, it has broken 0, and it has made 0 new. As vectors they lie 0.02 Å from the crystal's. The coordination there is 7.2. So it keeps its phase, but only while its symmetry is held. Without its symmetry, the lowest film that was found lies 1.14 eV a cell (57 meV per cation) lower in r²SCAN+rVV10, at the same lattice. Of the 64 bonds that that one's middle has as cut, it has broken 8, and it has made 0 new. As vectors they lie 0.52 Å from the crystal's. The coordination there is 6.6. So it has left its phase, as it was cut. Of the compound's crystals that we calculated, each turned and strained to fit, the nearest to its middle is polar orthorhombic (Pca2₁), with the atoms a root-mean-square 0.08 Å off, and the next is rhombohedral (R3), at 0.24 Å.", "energies": {"about": "The film's energy over that of its crystal under the same strain, for the area of its two faces, so it's their mean.", "surface_energy_J_per_m2": {"r²SCAN+rVV10": 1.612, "r²SCAN": 1.367, "PBEsol": 1.301, "LDA": 1.545, "one-shot HSE06": 1.261, "spread_as_percent_of_the_main_value": 22}, "the_compound's_usual_phase": "monoclinic (P2₁/c)", "the_film's_energy_over_that_phase's_crystal_meV_per_cation": {"r²SCAN+rVV10": 625.0, "r²SCAN": 575.0, "PBEsol": 539.2, "LDA": 595.0, "one-shot HSE06": 556.1}, "its_own_crystal's_part_of_that_meV_per_cation": {"r²SCAN+rVV10": 164.8, "r²SCAN": 184.8, "PBEsol": 167.8, "LDA": 153.8, "one-shot HSE06": 196.1}}, "r²SCAN+rVV10_stress": {"about": "The film's stress beyond its crystal's, as the mean of its two faces. It's positive where a face would shrink, and x is along the cell's first axis.", "surface_stress_N_per_m": {"xx": 5.78, "yy": 5.77, "xy": -0.01}, "the_crystal's_own_GPa": {"xx": 4.19, "yy": 4.2, "xy": 0.0}}, "r²SCAN+rVV10_polarisation": {"the_crystal's_bound_charge_by_formal_charges": "0.03 e on each face of the cell (1 μC/cm²), positive on the top"}, "levels_eV": {"the_top's_vacuum_over_the_bottom's": {"r²SCAN+rVV10": 0.05, "r²SCAN": 0.05, "PBEsol": 0.05, "LDA": 0.05}, "about_the_edges": "Against the vacuum beside each face. The film's own edges are its last filled and first empty levels, wherever in the film they lie. The crystal's edges are those of the bulk, placed by the mean potential at the middle layers' cations, so they leave out surface states and confinement.", "the_film's_own_edges": {"r²SCAN+rVV10": {"top": {"ionisation_energy": 6.87, "electron_affinity": 2.56}, "bottom": {"ionisation_energy": 6.82, "electron_affinity": 2.51}, "gap": 4.31}, "one-shot HSE06": {"top": {"ionisation_energy": 7.63, "electron_affinity": 2.06}, "bottom": {"ionisation_energy": 7.58, "electron_affinity": 2.02}, "gap": 5.57}}, "the_crystal's_edges": {"r²SCAN+rVV10": {"top": {"ionisation_energy": 7.59, "electron_affinity": 2.73}, "bottom": {"ionisation_energy": 7.54, "electron_affinity": 2.69}, "gap": 4.85}, "one-shot HSE06": {"top": {"ionisation_energy": 8.29, "electron_affinity": 2.24}, "bottom": {"ionisation_energy": 8.25, "electron_affinity": 2.19}, "gap": 6.06}}}, "r²SCAN+rVV10_structure": {"about": "Coordinations are Hoppe's effective ones, with their weighted bond lengths. An anion's charge is Bader's, with its hydrogens'. A face's anions are those down to 1.2 Å under its outer layer of cations.", "space_group_within_0.05_A": "P3m1", "its_cut_leaves_two_like_faces": false, "the_crystal": {"coordination": 7.2, "bond_A": 2.166, "bader_charge_e": 2.68, "anions": ["8 O on 4 cations at 2.21 Å, -1.34 e"]}, "layers_of_cations_from_the_top": {"coordination": [6.3, 7.2, 7.2, 7.3, 6.3], "bond_A": [2.17, 2.163, 2.168, 2.165, 2.171], "bader_charge_e": [2.67, 2.69, 2.69, 2.69, 2.67]}, "spacings_between_them_A": [2.83, 2.878, 2.875, 2.826], "their_changes_from_the_crystal's_percent": [-1.5, 0.2, 0.1, -1.6], "each_face's_anions_and_any_foreign_ones_inside": {"top": ["4 O on 3 cations at 2.23 Å, -1.35 e", "4 O on 4 cations at 2.20 Å, -1.33 e"], "bottom": ["4 O on 3 cations at 2.23 Å, -1.35 e", "4 O on 4 cations at 2.19 Å, -1.34 e"]}, "cell_A": [[7.268, 0.0, 0.0], [3.634, 6.294, 0.0], [0.0, 0.0, 27.1]], "fractional_positions": {"O": "0.6667 0.6667 0.7418; 0.1566 0.1566 0.7340; 0.1566 0.6868 0.7340; 0.6868 0.1566 0.7340; 0.3333 0.3333 0.6897; 0.8163 0.8163 0.6793; 0.8163 0.3673 0.6793; 0.3673 0.8163 0.6793; 0.0000 0.0000 0.6372; 0.4879 0.4879 0.6284; 0.4879 0.0243 0.6284; 0.0243 0.4879 0.6284; 0.6667 0.6667 0.5852; 0.1490 0.1490 0.5751; 0.1490 0.7021 0.5751; 0.7021 0.1490 0.5751; 0.3333 0.3333 0.5316; 0.8205 0.8205 0.5213; 0.8205 0.3590 0.5213; 0.3590 0.8205 0.5213; 0.0000 0.0000 0.4795; 0.4813 0.4813 0.4690; 0.4813 0.0375 0.4690; 0.0375 0.4813 0.4690; 0.6667 0.6667 0.4245; 0.1545 0.1545 0.4156; 0.1545 0.6909 0.4156; 0.6909 0.1545 0.4156; 0.3333 0.3333 0.3716; 0.8169 0.8169 0.3629; 0.8169 0.3662 0.3629; 0.3662 0.8169 0.3629; 0.0000 0.0000 0.3198; 0.4877 0.4877 0.3118; 0.4877 0.0246 0.3118; 0.0246 0.4877 0.3118; 0.6667 0.6667 0.2643; 0.1525 0.1525 0.2582; 0.1525 0.6951 0.2582; 0.6951 0.1525 0.2582", "Hf": "0.0000 0.0000 0.7119; 0.9930 0.5035 0.7073; 0.5035 0.9930 0.7073; 0.5035 0.5035 0.7073; 0.3333 0.3333 0.6067; 0.3297 0.8352 0.6031; 0.8352 0.3297 0.6031; 0.8352 0.8352 0.6031; 0.6667 0.6667 0.4995; 0.6637 0.1681 0.4973; 0.1681 0.6637 0.4973; 0.1681 0.1681 0.4973; 0.0000 0.0000 0.3940; 0.9972 0.5014 0.3910; 0.5014 0.9972 0.3910; 0.5014 0.5014 0.3910; 0.3333 0.3333 0.2903; 0.3266 0.8367 0.2865; 0.8367 0.3266 0.2865; 0.8367 0.8367 0.2865"}}, "run_times": ["a crystal's r²SCAN+rVV10 relaxation in VASP, with steps from PET-MAD, 7 runs (12 atoms): 264 to 740 s each on 8 vCPUs (AMD EPYC).", "a search of the faces with the learned potential PET-MAD, 2 runs (60 atoms): 449 to 852 s each on 16 vCPUs (AMD EPYC).", "a film's r²SCAN+rVV10 relaxation in VASP, with steps from PET-MAD, 4 runs (60 atoms): 626 to 2,193 s each on 16 vCPUs (AMD EPYC, Intel Xeon).", "relaxations with the learned potential PET-MAD (60 atoms): 120 s on 8 vCPUs (AMD EPYC).", "a film's single points in VASP, in r²SCAN+rVV10, r²SCAN, PBEsol and the LDA, with Bader's charges by critic2 (60 atoms): 866 s on 16 vCPUs (AMD EPYC).", "a film's one-shot HSE06 single point in VASP, after one in r²SCAN+rVV10 (60 atoms): 1,413 s on 16 vCPUs (AMD EPYC).", "a crystal's single points in VASP, in r²SCAN+rVV10, r²SCAN, PBEsol and the LDA, with Bader's charges by critic2, 3 runs (12 atoms): 232 to 277 s each on 8 vCPUs (AMD EPYC).", "a crystal's one-shot HSE06 single point in VASP, after one in r²SCAN+rVV10, 4 runs (12 atoms): 135 to 233 s each on 8 vCPUs (AMD EPYC).", "a crystal's r²SCAN+rVV10 relaxation in VASP, with steps from PET-MAD, 3 runs (12 to 24 atoms): 415 to 482 s each on 16 vCPUs (AMD EPYC).", "a crystal's single points in VASP, in r²SCAN+rVV10, r²SCAN, PBEsol and the LDA, with Bader's charges by critic2 (12 atoms): 176 s on 16 vCPUs (AMD EPYC)."]}